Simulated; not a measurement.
{"formula": "Li2CuP2O7", "space_group": "C2/c", "property": "magnetic ground state among collinear orders", "method": {"name": "r²SCAN", "program": "dft", "known_error": "On insulators without a U in our tests, it told rightly whether a magnet has a net moment or is an antiferromagnet in 124 of 135, missed measured ordered moments by 0.4 μB on average, and gave an order to 9 of 22 that really have none. Its competing phases and elements may have used one too. Put on one zero, their energies agreed within 0.13 meV per atom in nine of ten, but about one magnetic run in fifty ended in another state."}, "notes": ["The moments are spins alone, and a site's is that within a sphere whose radius is about 0.4 of its atom's shortest bond.", "A label such as O2 counts that element's sites, in the structure's order."], "caution": "Some of these results are doubtful; see the notes after them.", "structure": {"cell": {"a": 15.312, "b": 4.887, "c": 8.625, "beta": 114.77}, "sites": [["Li", "8f", 0.1886, 0.1418, 0.051], ["Cu", "4a", 0, 0, 0], ["P", "8f", 0.1013, 0.3662, 0.3139], ["O", "4e", 0, 0.5301, 0.25], ["O", "8f", 0.0988, 0.153, 0.4419], ["O", "8f", 0.1021, 0.2284, 0.1549], ["O", "8f", 0.1795, 0.4262, 0.8886]], "relaxed_in": "r²SCAN", "starting_structure": "a calculated one from the Materials Project"}, "values": {"magnetic_order": "antiferromagnetic", "kind_of_order_is_decided_in_this_method": true, "net_moment_μB_per_formula_unit": 0.0, "site_moments_μB": {"Cu": [0.71, -0.71], "O2": [0.05, -0.05], "O3": [0.05, -0.05]}, "list_of_orders": [{"order": "spins opposed in all of the Cu–Cu pairs at 4.31 Å, all at 4.89 Å and half at 7.45 Å", "energy_meV_per_magnetic_atom": -3.1}, {"order": "spins opposed in all of the Cu–Cu pairs at 4.31 Å, none at 4.89 Å and none at 7.45 Å", "energy_meV_per_magnetic_atom": -3.1}, {"order": "the ground state's order (spins opposed in all of the Cu–Cu pairs at 4.31 Å, none at 4.89 Å and all at 7.45 Å)", "energy_meV_per_magnetic_atom": -3.1}, {"order": "spins opposed in half of the Cu–Cu pairs at 4.31 Å, all at 4.89 Å and half at 7.45 Å", "energy_meV_per_magnetic_atom": -1.6}, {"order": "parallel spins", "energy_meV_per_magnetic_atom": 0}]}, "ground_state": {"method": "r²SCAN", "program": "dft", "energy_above_hull_meV_per_atom": 0}, "notes_on_the_results": {"notes": ["By their coarse meshes of k-points, the list's energies can be several meV off.", "Learned potentials relaxed some other structures of this formula and put them higher, and DFT didn't calculate them, so one may still be lower.", "Spins are opposed in all of the Cu–Cu pairs at 4.31 Å and in none at 4.89 Å. The spins form alternating (001) layers, 3.9 Å apart.", "This is the lowest state found from nine collinear starts. The list's distances and energies, per Cu, are from rougher runs with fewer k-points, on the structure relaxed from parallel spins. With the full k-points, and relaxed only where that promised a gain, this state lies 3.1 meV per Cu below parallel spins. Relaxing this order promised next to no gain, so its structure is the one to which the parallel start relaxed. The order that is lowest in the list has no final run to set against this one, so the pattern of the opposed spins is in doubt. The list leaves out further states, from −1.6 up.", "Without a U, the gap in r²SCAN of a compound with moments on an open d shell can be several times too narrow."]}}